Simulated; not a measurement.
{"formula": "MoFe2B4", "space_group": "Immm", "property": "phonon spectrum", "method": {"name": "harmonic phonons by finite displacements in r²SCAN", "program": "The DFT code for the forces and phonopy 4.13 for the interpolation, with our own scripts for the force constants and sums", "known_error": "In our tests on crystals that r²SCAN makes magnetic metals, the highest optical frequency at Γ, without any longitudinal shift, was typically 4% from the measured one and at worst 19% (12 crystals), but it gave a stable ferromagnet (hcp Co) a large imaginary mode in two programs."}, "notes": ["The force constants are from frozen waves at 24 distinct wavevectors, on a superlattice that is at least 11 Å across.", "Its magnetic state has less symmetry than its space group, as has any distortion that comes with it, which can split modes, and where it makes two kinds of one named point, the softer is listed.", "The electrons are smeared by 0.15 eV, which weakens any anomaly that comes from the Fermi surface.", "The sums over the modes are given whether or not the crystal survives to each temperature, and leave out anharmonicity, thermal expansion, the electrons' part and the spins' part.", "The k-points can move a metal's low modes far: in our tests a denser mesh raised one by half in one metal, and made a large imaginary one real in another.", "An instability that the Fermi surface causes between the calculated wavevectors could be missed, as could a weak one to a uniform strain.", "The Debye temperature is that of a Debye spectrum with the same mean frequency, and can lie far from the usual one, which rests on the sound waves.", "The dispersion's lines are in the reciprocal axes of the conventional cell, and run from Γ up to the wave that doubles the primitive cell. A point with * is interpolated, which is least sure for the lowest branches, and can make a real mode imaginary. The moments make some equivalent directions unlike. Each line is only one of those, and its indices don't say which.", "Wavevectors q are in the reciprocal axes of the conventional cell.", "The remaining notes are on the crystal's structure and ground state.", "r²SCAN puts the magnetic metals Cr, Fe and Co too low in energy beside many of their compounds, so one that has been made can seem unstable, most of all where that element is among its competing phases.", "r²SCAN can give a metal moments that are too large, or that the real one lacks, and can choose the wrong order."], "caution": "The crystal's structure or ground state is in some doubt; see the notes after the results.", "values": {"has_imaginary_modes": false, "highest_frequency_cm-1": 830, "optical_frequencies_at_gamma_cm-1": [180, 206, 225, 231, 264, 313, 435, 456, 457, 470, 485, 555, 563, 619, 659, 731, 783, 825], "frequencies_at_zone_boundary_cm-1": {"q = (0, 0, 1)": [104, 113, 140, 159, 169, 227, 229, 239, 300, 432, 447, 460, 471, 480, 556, 579, 620, 650, 737, 785, 820], "q = (1/2, 1/2, 0)": [160, 184, 206, 226, 236, 246, 251, 267, 286, 470, 473, 497, 520, 524, 573, 603, 642, 747, 761, 767, 793], "q = (1/2, 0, 1/2)": [162, 179, 194, 213, 221, 221, 244, 286, 287, 474, 488, 490, 495, 509, 572, 591, 598, 765, 766, 776, 819], "q = (0, 1/2, 1/2)": [165, 176, 216, 216, 218, 228, 240, 279, 279, 434, 442, 470, 523, 534, 545, 603, 656, 680, 713, 806, 810]}, "dispersion_cm-1": {"(ζ, 0, 0)": {"ζ = 0": [0, 0, 0, 180, 206, 225, 231, 264, 313, 435, 456, 457, 470, 485, 555, 563, 619, 659, 731, 783, 825], "ζ = 1/4*": [131, 144, 175, 195, 219, 221, 234, 279, 303, 452, 475, 487, 502, 511, 567, 571, 593, 689, 712, 815, 825], "ζ = 1/2": [163, 179, 190, 213, 221, 230, 238, 284, 289, 474, 486, 488, 502, 506, 573, 591, 598, 764, 767, 776, 819], "ζ = 3/4*": [132, 154, 176, 184, 221, 231, 249, 262, 301, 444, 474, 485, 507, 508, 572, 572, 596, 685, 717, 819, 825], "ζ = 1": [104, 113, 140, 159, 169, 227, 229, 239, 300, 432, 447, 460, 471, 480, 556, 579, 620, 650, 737, 785, 820]}, "(0, ζ, 0)": {"ζ = 0": [0, 0, 0, 180, 206, 225, 231, 264, 313, 435, 456, 457, 470, 485, 555, 563, 619, 659, 731, 783, 825], "ζ = 1/4*": [121, 122, 188, 199, 213, 214, 227, 284, 302, 430, 449, 456, 505, 514, 541, 610, 612, 672, 719, 792, 813], "ζ = 1/2": [171, 180, 208, 216, 218, 231, 238, 271, 287, 433, 443, 468, 522, 535, 546, 603, 656, 679, 713, 806, 808], "ζ = 3/4*": [143, 162, 175, 176, 218, 227, 234, 263, 289, 426, 453, 455, 508, 508, 553, 608, 617, 668, 721, 795, 812], "ζ = 1": [104, 113, 140, 159, 169, 227, 229, 239, 300, 432, 447, 460, 471, 480, 556, 579, 620, 650, 737, 785, 820]}, "(0, 0, ζ)": {"ζ = 0": [0, 0, 0, 180, 206, 225, 231, 264, 313, 435, 456, 457, 470, 485, 555, 563, 619, 659, 731, 783, 825], "ζ = 1/4*": [32, 35, 54, 177, 201, 225, 233, 262, 310, 435, 455, 458, 470, 485, 555, 566, 619, 657, 732, 783, 824], "ζ = 1/2": [63, 69, 105, 166, 187, 226, 236, 254, 305, 434, 453, 459, 470, 483, 555, 572, 619, 653, 735, 784, 822], "ζ = 3/4*": [90, 99, 148, 151, 170, 227, 238, 240, 301, 432, 449, 460, 471, 481, 556, 577, 620, 651, 737, 784, 821], "ζ = 1": [104, 113, 140, 159, 169, 227, 229, 239, 300, 432, 447, 460, 471, 480, 556, 579, 620, 650, 737, 785, 820]}}, "density_of_states": {"bin_width_cm-1": 50, "percent_of_modes": [0, 1, 3, 10, 19, 9, 1, 0, 3, 13, 10, 7, 6, 3, 5, 4, 7]}, "mean_frequency_cm-1": 439, "mean_frequency_by_element_cm-1": {"Mo": 221, "Fe": 236, "B": 594}, "debye_temperature_of_the_mean_frequency_K": 842, "widest_gap_cm-1": 113, "branch_groups": [{"branches": 9, "range_cm-1": [0, 313], "kinetic_energy_percent": {"Fe": 64, "Mo": 32}}, {"branches": 12, "range_cm-1": [426, 830], "kinetic_energy_percent": {"B": 97}}], "zero_point_energy_meV_per_atom": 81.6, "vibrational_free_energy_meV_per_atom": {"50 K": 82, "100 K": 81, "200 K": 75, "298 K": 64, "600 K": -5, "1000 K": -150}, "vibrational_entropy_J_per_K_mol_atoms": {"50 K": 0.3, "100 K": 2.4, "200 K": 8.4, "298 K": 14.4, "600 K": 28.5, "1000 K": 40.4}, "isochoric_heat_capacity_J_per_K_mol_atoms": {"50 K": 1.1, "100 K": 5.4, "200 K": 12.6, "298 K": 17.2, "600 K": 22.4, "1000 K": 24.0}, "isochoric_specific_heat_at_298_K_J_per_g_K": 0.479, "mean_on_site_force_constant_N_per_m": {"Mo": 305, "Fe": 204, "B": 237}, "rms_displacement_along_one_axis_at_298_K_Å": {"Mo": 0.047, "Fe": 0.057, "B": 0.062}, "rms_displacement_along_one_axis_at_0_K_Å": {"Mo": 0.029, "Fe": 0.037, "B": 0.053}, "rms_displacement_by_axis_at_298_K_Å": {"Mo": {"a": 0.044, "b": 0.048, "c": 0.048}, "Fe": {"a": 0.063, "b": 0.057, "c": 0.051}, "B": {"a": 0.058, "b": 0.064, "c": 0.063}}}, "structure": {"cell": {"a": 2.968, "b": 3.103, "c": 12.72}, "sites": [["Mo", "2a", 0, 0, 0], ["Fe", "4j", 0.5, 0, 0.1842], ["B", "4i", 0, 0, 0.4273], ["B", "4j", 0.5, 0, 0.3504]], "relaxed_in": "r²SCAN", "starting_structure": "a calculated one from the Materials Project"}, "ground_state": {"method": "r²SCAN", "program": "dft", "energy_above_hull_meV_per_atom": 30, "magnetic_order": "antiferromagnetic"}, "notes_on_the_results": {"notes": ["The zone's boundary is listed only where a wave doubles the cell. The softest mode there has 74% of its kinetic energy on Mo, 14% on Fe and 12% on B, and moves the atoms mostly along b. Mo moves furthest.", "The forces are those of its calculated antiferromagnetic order at 0 K.", "The remaining notes are on the crystal's structure and ground state.", "In its magnetic order, a distortion strains the crystal by up to 0.2%, which is averaged out in the structure that is given."]}, "run_times": {"this_property": ["r²SCAN single point, 229 runs (spin-polarised): from 30 s (14 atoms, 800 k-points) to 6.1 min (56 atoms, 200 k-points) on 16 vCPUs (AMD EPYC), summing to 14 h.", "phonopy, phonon spectrum and thermal properties from given force constants (7 atoms): 2 s on 4 vCPUs (AMD EPYC).", "phonopy, phonon density of states from given force constants (7 atoms): 2 s on 4 vCPUs (Intel Xeon).", "phonopy, phonon dispersion from given force constants (7 atoms): 2 s on 4 vCPUs (Intel Xeon).", "Together these used 221 vCPU-hours."]}}